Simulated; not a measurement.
{"formula": "Zr2TiAuC", "space_group": "P4/mmm", "property": "Mössbauer parameters", "of": {"nucleus": "197Au"}, "method": {"name": "r²SCAN", "program": "dft", "known_error": "Those of linear gold(I) were 11 to 38% too small, and those of square-planar gold(III) up to 1.9 mm/s off, most of all where the measured one is near zero."}, "notes": ["Spin–orbit coupling is left out, which can move the gradients at and beside Au. In our tests it moved some heavy elements' by next to nothing, and Bi's in Bi₂Se₃ by over half.", "The line was fitted to shifts from −1.47 to +2.45 mm/s, so one outside that range may be further off."], "values": {"sites": {"Au": {"isomer_shift_mm_per_s": null, "quadrupole_splitting_mm_per_s": -0.57, "Vzz_1e21_V_per_m2": -5.34, "asymmetry": 0, "Vzz_axis": "along c"}}}, "structure": {"cell": {"a": 4.5, "c": 4.202}, "sites": [["Zr", "2e", 0, 0.5, 0.5], ["Ti", "1a", 0, 0, 0], ["Au", "1c", 0.5, 0.5, 0], ["C", "1b", 0, 0, 0.5]], "relaxed_in": "r²SCAN", "starting_structure": "a calculated one from the Alexandria database"}, "ground_state": {"method": "r²SCAN", "program": "dft", "energy_above_hull_meV_per_atom": 76, "magnetic_order": "none"}, "notes_on_the_results": {"notes": ["The parameters are for atoms at rest. Velocities are for the γ ray of 77.3 keV. The splitting has the sign of eQVzz, for the ground level's tabulated quadrupole moment Q of +547 mb (Stone, IAEA, INDC(NDS)-0833, 2021).", "At Au the isomer shift comes out as +4.01 mm/s.", "By Löwdin's projections in the DFT code, Au's d orbitals hold 9.50 electrons, and dxy + dx²−y² − (dxz + dyz)/2 − dz² is +0.02, with z along the axis of Vzz. These counts move charge from anions to cations, so they compare only between sites with like neighbours, and to about 0.03 electron. A positive imbalance makes Vzz more positive, but uneven p orbitals, which aren't counted, often outweigh it.", "The isomer shift is against a source in Pt, from the density at the nucleus by a straight line that is fitted to the measured shifts of 12 sites. It misses those by nearly a fifth of their range, so the shift isn't given as a value."]}, "run_times": {"this_property": ["r²SCAN single point with electric field gradients (5 atoms, 4,394 k-points): 47 s on 4 vCPUs (Intel Xeon).", "r²SCAN single point with electric field gradients on a coarser k-mesh as a check (5 atoms, 2,178 k-points): 15 s on 4 vCPUs (Intel Xeon).", "r²SCAN single point (5 atoms, 1,008 k-points): 11 s on 4 vCPUs (AMD EPYC).", "Together these used 4.9 vCPU-minutes."]}}